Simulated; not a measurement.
{"formula": "Ge2O3(SO4)", "space_group": "Pmn2_1", "property": "surface energy and band edges", "of": {"face": "(0 1 0)", "termination": "O (out of 3 O), with S at 1.32 Å, 2 O (out of 3 O) at 1.50 Å and O at 2.44 Å beneath it as cut"}, "method": {"name": "r²SCAN+rVV10 on a slab, with HSE06 for the band edges that are marked so", "program": "dft", "known_error": "In our tests on ten faces, ionisation energies were on average 0.4 eV off in HSE06 and 0.8 in r²SCAN, and up to 1.1 and 1.7 too low (MgO), and seven faces' affinities 0.3 and 0.4 eV off on average, and up to 0.9 and 1.2; the surface energy is untested."}, "notes": ["The band edges are the crystal's own, and leave out the face's states in the gap.", "Layers, chains or molecules can stay where the learned potential left them, with forces under the limit, so the outer atoms' moves are unsure.", "The cut isn't flat, but goes round some atoms.", "The cut breaks no bond between nearest neighbours.", "The slab is bare and stoichiometric. A learned potential (PET-OMat) chose its cut and starting positions, from which r²SCAN+rVV10 relaxed it, with its middle held. A reconstruction may have been missed.", "The remaining notes are on the crystal's structure and ground state.", "The gap in r²SCAN+rVV10 is typically 20 to 30% too narrow, by our tests."], "caution": "The crystal's structure or ground state is in some doubt; see the notes after the results.", "structure": {"cell": {"a": 9.818, "b": 5.628, "c": 5.082}, "sites": [["Ge", "4b", 0.1564, 0.0608, 0], ["S", "2a", 0, 0.3915, 0.3102], ["O", "2a", 0, 0.193, 0.4874], ["O", "2a", 0, 0.6265, 0.4088], ["O", "2a", 0, 0.9258, 0.9419], ["O", "4b", 0.1246, 0.36, 0.1179], ["O", "4b", 0.2436, 0.8901, 0.2272]], "relaxed_in": "r²SCAN+rVV10", "starting_structure": "a calculated one from the Open Quantum Materials Database", "slab": {"atoms": 60, "thickness_A": 16.9, "surface_cell": {"a": 5.08, "b": 9.82, "gamma": 90.0}}}, "values": {"surface_energy_J_per_m2": 0.11, "cleavage_energy_meV_per_A2": 14.0, "ionisation_energy_eV": 9.56, "electron_affinity_eV": 5.4, "ionisation_energy_hse06_eV": 10.47, "electron_affinity_hse06_eV": 5.02, "gap_at_face_eV": 3.89, "filled_surface_states_above_valence_top_eV": 0.26, "tensile_surface_stress_averaged_over_directions_N_per_m": 0.2, "outer_atoms_move_out_from_slab_middle_A": {"O": 0.21}}, "ground_state": {"method": "r²SCAN+rVV10", "program": "dft", "energy_above_hull_meV_per_atom": 106, "magnetic_order": "none"}, "notes_on_the_results": {"notes": ["The remaining notes are on the crystal's structure and ground state.", "The crystal's relaxation moved far from the starting structure."]}, "run_times": {"this_property": ["The learned potential PET-OMat, first guess at the structure, which DFT may not use (20 atoms): 14 s on 4 vCPUs (AMD EPYC).", "The learned potential PET-OMat, screening and relaxations of candidate slabs (at most 128 atoms, 12 faces): 10 min on 16 vCPUs (AMD EPYC).", "r²SCAN+rVV10 relaxation in a fixed cell, 2 runs (8 k-points, cell with vacuum): 29 s (60 atoms, 7 steps) and 34 s (40 atoms, 8 steps) on 16 vCPUs (AMD EPYC).", "r²SCAN+rVV10 single point, 2 runs (12 k-points, cell with vacuum): 20 s (40 atoms) and 38 s (60 atoms) on 16 vCPUs (Intel Xeon).", "r²SCAN+rVV10 single point, 2 runs: 24 s (20 atoms, 60 k-points) and 42 s (40 atoms, 6 k-points, cell with vacuum) on 4 vCPUs (Intel Xeon).", "r²SCAN+rVV10 single point with band energies (60 atoms, 12 k-points, bands at 18 k-points, cell with vacuum): 2.3 min on 16 vCPUs (Intel Xeon).", "r²SCAN+rVV10 single point with band energies, 2 runs (20 atoms, bands at 1 k-point): 8 s (18 k-points) and 9 s (32 k-points) on 4 vCPUs (Intel Xeon).", "HSE06 single point with band energies (20 atoms, 18 k-points, bands at 1 k-point): 11 s on 16 vCPUs (AMD EPYC).", "HSE06 single point (40 atoms, 6 k-points, cell with vacuum): 1.9 min on 16 vCPUs (Intel Xeon).", "Together these used 4.5 vCPU-hours."]}}